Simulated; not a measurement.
{"material": "amorphous Y₂O₃ on GaAs", "family": "amorphous insulators on silicon, germanium and other cubic channels", "design": {"channel": "GaAs", "host": "Y", "guest": null, "share": 0.2, "nitrogen": 0}, "what": "one periodic stack of amorphous Y₂O₃ and GaAs(001), with two interfaces", "formula": "Ga48Y50As40O87", "method": "A stack is periodic, with two abrupt interfaces on GaAs(001), and has no native oxide, interlayer, hydrogen or fixed charge. Both of the channel's faces end in Ga. The insulator has just enough extra anions to take the electrons of the faces' cut bonds. The insulator was melted and quenched between the faces by the learned potential PET-MAD, with every mass set to 25 u, under restraints that keep the channel whole, its back bonds free of anions, the anions apart and the film unpolarised. Then r²SCAN relaxed it for up to about eight steps at one k-point, with the channel's inner planes held, and lined up the two sides by the potentials at their atoms. The insulator's edges are medians over 6 cells of the glass alone, which PET-MAD quenched and r²SCAN relaxed. They are from PBE0 with 1/ε∞ of exact exchange, in one snapshot of PET-MAD's zero-point and 300 K vibrations. The channel's edges are HSE06's at r²SCAN's lattice, with the valence edge raised as spin–orbit coupling raises r²SCAN's. The code is our DFT code, but for the channel's lattice and spin–orbit shift and the glass's ε∞, which are VASP's.", "check_against_measurements": {"summary": "This method failed its check, against internal photoemission from one group on 12 channels and photoemission from seven groups on silicon. Between channels, a change in the insulator's conduction edge over the channel's valence edge was 0.68 eV off (root mean square), where 0.5 was allowed and predicting no change gives 0.70. A change of insulator was 0.69 eV off for electrons, against 0.64, and 0.87 for holes, against 0.92. Without silica, both were about twice as far off as predicting no change. Against internal photoemission, the conduction edges of insulators other than silica lay 0.5 eV too low on silicon, on average, and 0.5 eV too high on germanium. Barriers for holes were 0.7 eV too high on average, and Al₂O₃'s and HfO₂'s on silicon 0.9 to 2.3 eV too high. Nine of the alloy channels weren't compared, SiGe among them. The channel's gap, which the barrier for electrons subtracts, is unchecked, as are the density, the permittivity and the bonds.", "properties": {}}, "caveats": ["The potential feels no long-range field, and it sets where the ions near the interface end up, and so the interface's dipole. Melting eight pairs again in r²SCAN moved their mean barriers by up to 0.7 eV, and the standard errors leave that out.", "A stack has a gap if r²SCAN gives it over 0.3 eV at its one k-point. The others are averaged in, and the mean is unsound if they are the majority.", "By our own rule, a cell is partly crystallised if its cations' strongest Bragg peak is over half a perfect crystal's. Glassy ones have 0.15 to 0.4 of it, and some lie between.", "The hybrid's gaps of these glasses can miss those of real films by about 2 eV either way. Silica's is 9.9 eV against a measured 8.9 (Afanas'ev and Stesmans, 2000)."], "this_stack": {"electron_barrier_ev": 2.165, "hole_barrier_ev": 2.069, "r2scan_gap_at_one_k_point_ev": 1.805}, "mean_of_all_stacks": {"electron_barrier_ev": 1.771, "hole_barrier_ev": 2.461, "percent_with_a_gap": 100.0}, "partly_crystallised": false, "strongest_bragg_peak_of_the_cations": 0.188, "mean_atom_of_the_channel_faces": {"bonds_to_insulator_anions": 1.812, "bonds_to_insulator_cations": 0.0, "bonds_along_the_face": 0.0, "share_with_under_four_bonds": 0.188}, "largest_force_left_ev_angstrom": 0.055, "quench_ps": 13.8, "structure_from_learned_potential": {"lattice_angstrom": [[11.336, 0.0, 0.0], [0.0, 11.336, 0.0], [0.0, 0.0, 33.222]], "sites_fractional": [["Ga", 0.0236, 0.0494, 0.4335], ["Ga", 0.255, 0.2397, 0.4275], ["Ga", 0.9936, 0.4872, 0.4342], ["Ga", 0.2489, 0.7925, 0.4347], ["Ga", 0.4903, 0.9727, 0.4219], ["Ga", 0.7776, 0.275, 0.4297], ["Ga", 0.5346, 0.5446, 0.4181], ["Ga", 0.727, 0.7384, 0.4253], ["As", 0.1326, 0.3808, 0.3881], ["As", 0.3807, 0.1227, 0.3835], ["As", 0.1183, 0.892, 0.3882], ["As", 0.3631, 0.6374, 0.3888], ["As", 0.6291, 0.3772, 0.3866], ["As", 0.8797, 0.135, 0.3857], ["As", 0.6262, 0.8698, 0.3793], ["As", 0.8806, 0.6257, 0.3891], ["Ga", 0.0066, 0.2565, 0.3425], ["Ga", 0.2493, 0.0008, 0.3418], ["Ga", 0.001, 0.7536, 0.3441], ["Ga", 0.2518, 0.5031, 0.343], ["Ga", 0.5019, 0.2522, 0.3416], ["Ga", 0.7551, 0.0044, 0.3415], ["Ga", 0.4944, 0.7474, 0.3403], ["Ga", 0.7561, 0.5041, 0.3425], ["As", 0.125, 0.125, 0.2986], ["As", 0.375, 0.375, 0.2986], ["As", 0.125, 0.625, 0.2986], ["As", 0.375, 0.875, 0.2986], ["As", 0.625, 0.125, 0.2986], ["As", 0.875, 0.375, 0.2986], ["As", 0.625, 0.625, 0.2986], ["As", 0.875, 0.875, 0.2986], ["Ga", 0.0, 0.0, 0.2559], ["Ga", 0.25, 0.25, 0.2559], ["Ga", 0.0, 0.5, 0.2559], ["Ga", 0.25, 0.75, 0.2559], ["Ga", 0.5, 0.0, 0.2559], ["Ga", 0.75, 0.25, 0.2559], ["Ga", 0.5, 0.5, 0.2559], ["Ga", 0.75, 0.75, 0.2559], ["As", 0.125, 0.375, 0.2133], ["As", 0.375, 0.125, 0.2133], ["As", 0.125, 0.875, 0.2133], ["As", 0.375, 0.625, 0.2133], ["As", 0.625, 0.375, 0.2133], ["As", 0.875, 0.125, 0.2133], ["As", 0.625, 0.875, 0.2133], ["As", 0.875, 0.625, 0.2133], ["Ga", 0.0, 0.25, 0.1706], ["Ga", 0.25, 0.0, 0.1706], ["Ga", 0.0, 0.75, 0.1706], ["Ga", 0.25, 0.5, 0.1706], ["Ga", 0.5, 0.25, 0.1706], ["Ga", 0.75, 0.0, 0.1706], ["Ga", 0.5, 0.75, 0.1706], ["Ga", 0.75, 0.5, 0.1706], ["As", 0.125, 0.125, 0.128], ["As", 0.375, 0.375, 0.128], ["As", 0.125, 0.625, 0.128], ["As", 0.375, 0.875, 0.128], ["As", 0.625, 0.125, 0.128], ["As", 0.875, 0.375, 0.128], ["As", 0.625, 0.625, 0.128], ["As", 0.875, 0.875, 0.128], ["Ga", 0.9975, 0.0034, 0.0857], ["Ga", 0.247, 0.257, 0.0834], ["Ga", 0.9991, 0.5009, 0.0837], ["Ga", 0.2473, 0.7542, 0.0881], ["Ga", 0.5, 0.0024, 0.0852], ["Ga", 0.7527, 0.2495, 0.0856], ["Ga", 0.5025, 0.4983, 0.086], ["Ga", 0.7506, 0.7496, 0.0831], ["As", 0.1301, 0.3881, 0.0374], ["As", 0.3818, 0.136, 0.0412], ["As", 0.1206, 0.8755, 0.0449], ["As", 0.3821, 0.6403, 0.0471], ["As", 0.6266, 0.3723, 0.0443], ["As", 0.8881, 0.1348, 0.0401], ["As", 0.6267, 0.8847, 0.0392], ["As", 0.872, 0.62, 0.0396], ["Ga", 0.0022, 0.265, 0.9916], ["Ga", 0.282, 0.9717, 0.0127], ["Ga", 0.9984, 0.7505, 0.0002], ["Ga", 0.2351, 0.5621, 0.0036], ["Ga", 0.516, 0.252, 0.9956], ["Ga", 0.7193, 0.0543, 0.0055], ["Ga", 0.4821, 0.7714, 0.9998], ["Ga", 0.7718, 0.4654, 0.9991], ["O", 0.6489, 0.6748, 0.7339], ["O", 0.1691, 0.4682, 0.8885], ["Y", 0.104, 0.74, 0.74], ["O", 0.4559, 0.2209, 0.7365], ["Y", 0.6358, 0.1784, 0.5838], ["Y", 0.3358, 0.8933, 0.6878], ["O", 0.9516, 0.9982, 0.4799], ["O", 0.3153, 0.7462, 0.8848], ["O", 0.9098, 0.3935, 0.712], ["O", 0.2897, 0.2475, 0.5779], ["Y", 0.2031, 0.6062, 0.5257], ["Y", 0.0841, 0.4099, 0.7481], ["Y", 0.7535, 0.0102, 0.4914], ["O", 0.0024, 0.502, 0.614], ["O", 0.6777, 0.4735, 0.9547], ["Y", 0.1815, 0.6411, 0.9142], ["O", 0.5797, 0.3417, 0.886], ["Y", 0.9496, 0.8491, 0.9048], ["Y", 0.1757, 0.8381, 0.6132], ["Y", 0.4215, 0.3851, 0.7677], ["O", 0.6346, 0.3905, 0.7797], ["Y", 0.902, 0.2647, 0.8379], ["O", 0.8009, 0.1555, 0.8836], ["Y", 0.4464, 0.2965, 0.6715], ["Y", 0.8055, 0.7905, 0.7639], ["Y", 0.7496, 0.5125, 0.7384], ["O", 0.1015, 0.2147, 0.9519], ["Y", 0.8579, 0.2271, 0.6743], ["O", 0.827, 0.1368, 0.7942], ["O", 0.1304, 0.16, 0.4527], ["O", 0.8816, 0.732, 0.6458], ["O", 0.04, 0.9548, 0.5814], ["Y", 0.7425, 0.3011, 0.9228], ["Y", 0.4027, 0.4098, 0.5657], ["O", 0.837, 0.8597, 0.8526], ["O", 0.3808, 0.8774, 0.4474], ["O", 0.9731, 0.886, 0.7504], ["O", 0.7701, 0.0812, 0.5504], ["Y", 0.0381, 0.8708, 0.5222], ["O", 0.6525, 0.8513, 0.7993], ["O", 0.8119, 0.0456, 0.6417], ["O", 0.7787, 0.6164, 0.8138], ["O", 0.0975, 0.7162, 0.5654], ["Y", 0.6733, 0.7533, 0.8551], ["O", 0.132, 0.2294, 0.7485], ["O", 0.7107, 0.1985, 0.4717], ["Y", 0.9272, 0.1087, 0.5878], ["Y", 0.3107, 0.5869, 0.6879], ["Y", 0.6895, 0.7213, 0.6659], ["O", 0.9171, 0.846, 0.968], ["O", 0.4983, 0.0891, 0.5441], ["O", 0.2544, 0.3152, 0.6614], ["O", 0.8225, 0.4096, 0.8723], ["Y", 0.9257, 0.4057, 0.52], ["Y", 0.6271, 0.0106, 0.6757], ["O", 0.5663, 0.3263, 0.5427], ["Y", 0.5089, 0.5225, 0.9312], ["O", 0.1865, 0.0205, 0.8148], ["Y", 0.4691, 0.7402, 0.5934], ["O", 0.8663, 0.7881, 0.5379], ["O", 0.5506, 0.0232, 0.4702], ["O", 0.6416, 0.1598, 0.9728], ["Y", 0.1924, 0.2167, 0.5177], ["O", 0.6896, 0.1812, 0.703], ["O", 0.9095, 0.6398, 0.7373], ["O", 0.1195, 0.9098, 0.8911], ["O", 0.753, 0.8771, 0.7049], ["O", 0.1072, 0.8253, 0.6771], ["Y", 0.1601, 0.1494, 0.6851], ["O", 0.746, 0.8249, 0.4701], ["O", 0.2545, 0.045, 0.5272], ["O", 0.5395, 0.8446, 0.6512], ["O", 0.3197, 0.7196, 0.6412], ["O", 0.3222, 0.7354, 0.7291], ["O", 0.4415, 0.4614, 0.7077], ["O", 0.2503, 0.4548, 0.7805], ["O", 0.1271, 0.5621, 0.7055], ["O", 0.0438, 0.5242, 0.4857], ["Y", 0.7201, 0.0208, 0.8446], ["O", 0.2335, 0.0134, 0.7292], ["O", 0.2496, 0.0121, 0.6433], ["Y", 0.4126, 0.9257, 0.5132], ["O", 0.1218, 0.659, 0.9797], ["O", 0.3741, 0.8876, 0.979], ["O", 0.3615, 0.0317, 0.8891], ["O", 0.8073, 0.5292, 0.5498], ["O", 0.1879, 0.7685, 0.4851], ["O", 0.5692, 0.5979, 0.8729], ["O", 0.0274, 0.2104, 0.6359], ["Y", 0.3531, 0.0729, 0.5911], ["Y", 0.2408, 0.35, 0.9396], ["Y", 0.9667, 0.592, 0.8352], ["O", 0.8711, 0.3502, 0.9748], ["Y", 0.9157, 0.6661, 0.5847], ["O", 0.0164, 0.2569, 0.5498], ["O", 0.7747, 0.2879, 0.6133], ["O", 0.381, 0.5976, 0.5539], ["Y", 0.6914, 0.4653, 0.6082], ["O", 0.3645, 0.254, 0.8146], ["O", 0.7462, 0.5273, 0.6702], ["Y", 0.6977, 0.702, 0.5198], ["O", 0.1985, 0.4281, 0.5469], ["O", 0.5109, 0.1288, 0.634], ["O", 0.2835, 0.2568, 0.8884], ["O", 0.9798, 0.0928, 0.7054], ["Y", 0.1749, 0.09, 0.8841], ["O", 0.4331, 0.3294, 0.9579], ["O", 0.308, 0.5338, 0.9542], ["Y", 0.3577, 0.0674, 0.7772], ["Y", 0.0428, 0.0675, 0.7705], ["Y", 0.1265, 0.3488, 0.6056], ["Y", 0.5016, 0.8026, 0.761], ["Y", 0.1974, 0.3539, 0.836], ["O", 0.8805, 0.3786, 0.4548], ["O", 0.0993, 0.7103, 0.8063], ["O", 0.4864, 0.9627, 0.7261], ["Y", 0.4363, 0.8697, 0.9124], ["O", 0.3409, 0.8778, 0.5761], ["O", 0.0725, 0.2055, 0.8456], ["O", 0.0075, 0.4193, 0.8085], ["O", 0.5661, 0.113, 0.8178], ["O", 0.3417, 0.2765, 0.4741], ["Y", 0.9517, 0.5597, 0.6742], ["O", 0.6066, 0.9079, 0.8856], ["O", 0.9998, 0.672, 0.8927], ["Y", 0.4572, 0.1931, 0.8685], ["O", 0.509, 0.4089, 0.6208], ["O", 0.6304, 0.6228, 0.4525], ["O", 0.3848, 0.8823, 0.8025], ["O", 0.6539, 0.6573, 0.6004], ["Y", 0.2242, 0.8384, 0.8349], ["Y", 0.6479, 0.196, 0.7651], ["Y", 0.9288, 0.9194, 0.6803], ["O", 0.5169, 0.7097, 0.9516], ["Y", 0.6654, 0.4638, 0.8423], ["Y", 0.5224, 0.2096, 0.4921], ["O", 0.552, 0.8074, 0.5357]]}, "structure_after_r2scan": {"lattice_angstrom": [[11.336, 0.0, 0.0], [0.0, 11.336, 0.0], [0.0, 0.0, 33.222]], "sites_fractional": [["Ga", 0.0264, 0.0392, 0.4318], ["Ga", 0.2578, 0.2333, 0.4279], ["Ga", 0.9902, 0.4768, 0.432], ["Ga", 0.2488, 0.78, 0.4322], ["Ga", 0.4864, 0.9662, 0.4208], ["Ga", 0.7701, 0.2676, 0.4271], ["Ga", 0.5314, 0.5352, 0.4169], ["Ga", 0.7242, 0.7299, 0.4248], ["As", 0.1338, 0.3744, 0.3876], ["As", 0.3803, 0.1186, 0.3828], ["As", 0.12, 0.8863, 0.3865], ["As", 0.3631, 0.6312, 0.3874], ["As", 0.627, 0.3731, 0.384], ["As", 0.8787, 0.1281, 0.385], ["As", 0.6264, 0.8656, 0.3789], ["As", 0.8804, 0.6218, 0.3885], ["Ga", 0.0049, 0.2532, 0.3426], ["Ga", 0.2483, 0.9989, 0.3413], ["Ga", 0.9997, 0.7517, 0.3437], ["Ga", 0.2496, 0.4991, 0.3424], ["Ga", 0.4994, 0.2492, 0.3409], ["Ga", 0.7538, 0.002, 0.3413], ["Ga", 0.4937, 0.7454, 0.34], ["Ga", 0.7556, 0.5035, 0.3421], ["As", 0.125, 0.125, 0.2986], ["As", 0.375, 0.375, 0.2986], ["As", 0.125, 0.625, 0.2986], ["As", 0.375, 0.875, 0.2986], ["As", 0.625, 0.125, 0.2986], ["As", 0.875, 0.375, 0.2986], ["As", 0.625, 0.625, 0.2986], ["As", 0.875, 0.875, 0.2986], ["Ga", 0.0, 0.0, 0.2559], ["Ga", 0.25, 0.25, 0.2559], ["Ga", 0.0, 0.5, 0.2559], ["Ga", 0.25, 0.75, 0.2559], ["Ga", 0.5, 0.0, 0.2559], ["Ga", 0.75, 0.25, 0.2559], ["Ga", 0.5, 0.5, 0.2559], ["Ga", 0.75, 0.75, 0.2559], ["As", 0.125, 0.375, 0.2133], ["As", 0.375, 0.125, 0.2133], ["As", 0.125, 0.875, 0.2133], ["As", 0.375, 0.625, 0.2133], ["As", 0.625, 0.375, 0.2133], ["As", 0.875, 0.125, 0.2133], ["As", 0.625, 0.875, 0.2133], ["As", 0.875, 0.625, 0.2133], ["Ga", 0.0, 0.25, 0.1706], ["Ga", 0.25, 0.0, 0.1706], ["Ga", 0.0, 0.75, 0.1706], ["Ga", 0.25, 0.5, 0.1706], ["Ga", 0.5, 0.25, 0.1706], ["Ga", 0.75, 0.0, 0.1706], ["Ga", 0.5, 0.75, 0.1706], ["Ga", 0.75, 0.5, 0.1706], ["As", 0.125, 0.125, 0.128], ["As", 0.375, 0.375, 0.128], ["As", 0.125, 0.625, 0.128], ["As", 0.375, 0.875, 0.128], ["As", 0.625, 0.125, 0.128], ["As", 0.875, 0.375, 0.128], ["As", 0.625, 0.625, 0.128], ["As", 0.875, 0.875, 0.128], ["Ga", 0.9997, 0.0001, 0.0852], ["Ga", 0.2466, 0.2546, 0.0834], ["Ga", 0.9966, 0.5018, 0.0837], ["Ga", 0.2474, 0.7527, 0.0869], ["Ga", 0.5009, 0.9991, 0.0848], ["Ga", 0.7506, 0.2497, 0.0854], ["Ga", 0.5016, 0.4982, 0.0854], ["Ga", 0.7511, 0.7469, 0.0823], ["As", 0.1237, 0.3836, 0.0396], ["As", 0.3785, 0.1282, 0.041], ["As", 0.1178, 0.8692, 0.0428], ["As", 0.3752, 0.6317, 0.0455], ["As", 0.6215, 0.3684, 0.0433], ["As", 0.8827, 0.1299, 0.0415], ["As", 0.6221, 0.8756, 0.0383], ["As", 0.8658, 0.6126, 0.0379], ["Ga", 0.9925, 0.2628, 0.9946], ["Ga", 0.2809, 0.9638, 0.0101], ["Ga", 0.9967, 0.7392, 0.9983], ["Ga", 0.2281, 0.5458, 0.002], ["Ga", 0.5127, 0.2408, 0.9954], ["Ga", 0.7167, 0.0452, 0.0065], ["Ga", 0.4759, 0.7605, 0.9982], ["Ga", 0.763, 0.4543, 0.9953], ["O", 0.6363, 0.6407, 0.728], ["O", 0.1615, 0.4338, 0.8858], ["Y", 0.0876, 0.6979, 0.735], ["O", 0.4413, 0.1823, 0.7318], ["Y", 0.6448, 0.1296, 0.5865], ["Y", 0.3085, 0.8566, 0.6856], ["O", 0.9537, 0.9779, 0.4762], ["O", 0.3046, 0.7057, 0.8818], ["O", 0.8919, 0.3567, 0.7088], ["O", 0.2856, 0.2226, 0.5775], ["Y", 0.1995, 0.5789, 0.521], ["Y", 0.0684, 0.3757, 0.7451], ["Y", 0.755, 0.0004, 0.4851], ["O", 0.9951, 0.4699, 0.6102], ["O", 0.6672, 0.454, 0.951], ["Y", 0.1664, 0.608, 0.9116], ["O", 0.5689, 0.3081, 0.8821], ["Y", 0.9397, 0.815, 0.9004], ["Y", 0.1702, 0.8075, 0.6076], ["Y", 0.403, 0.3427, 0.7647], ["O", 0.617, 0.3561, 0.7765], ["Y", 0.8874, 0.2267, 0.8348], ["O", 0.7814, 0.1273, 0.8811], ["Y", 0.4333, 0.2692, 0.6679], ["Y", 0.7916, 0.7543, 0.7578], ["Y", 0.7298, 0.4752, 0.7323], ["O", 0.0964, 0.207, 0.9587], ["Y", 0.8452, 0.191, 0.6708], ["O", 0.8015, 0.1051, 0.793], ["O", 0.1308, 0.1519, 0.4509], ["O", 0.8748, 0.6966, 0.6418], ["O", 0.0383, 0.9246, 0.5751], ["Y", 0.7311, 0.278, 0.9201], ["Y", 0.3933, 0.3859, 0.5644], ["O", 0.823, 0.8314, 0.8493], ["O", 0.3781, 0.8678, 0.4454], ["O", 0.9611, 0.848, 0.7444], ["O", 0.7748, 0.058, 0.5445], ["Y", 0.0265, 0.8351, 0.517], ["O", 0.6387, 0.813, 0.7937], ["O", 0.7934, 0.0192, 0.6333], ["O", 0.765, 0.5814, 0.8101], ["O", 0.0922, 0.6854, 0.5608], ["Y", 0.662, 0.7207, 0.8497], ["O", 0.1147, 0.1965, 0.7431], ["O", 0.7071, 0.1945, 0.4705], ["Y", 0.9298, 0.0781, 0.5829], ["Y", 0.2971, 0.546, 0.682], ["Y", 0.6815, 0.6864, 0.6595], ["O", 0.9169, 0.8283, 0.9638], ["O", 0.5041, 0.0632, 0.5448], ["O", 0.2409, 0.2922, 0.6597], ["O", 0.8112, 0.3795, 0.8679], ["Y", 0.9216, 0.3778, 0.5162], ["Y", 0.6076, 0.9731, 0.6745], ["O", 0.5687, 0.305, 0.5486], ["Y", 0.496, 0.5021, 0.929], ["O", 0.1815, 0.9744, 0.8102], ["Y", 0.4604, 0.7102, 0.5895], ["O", 0.8634, 0.7527, 0.5348], ["O", 0.5506, 0.0134, 0.4686], ["O", 0.64, 0.1493, 0.9737], ["Y", 0.1919, 0.1969, 0.5164], ["O", 0.6827, 0.139, 0.7014], ["O", 0.8932, 0.602, 0.7322], ["O", 0.1119, 0.8665, 0.885], ["O", 0.7422, 0.8429, 0.699], ["O", 0.1011, 0.7959, 0.6727], ["Y", 0.1492, 0.1203, 0.6808], ["O", 0.7426, 0.8132, 0.4699], ["O", 0.2665, 0.0306, 0.5243], ["O", 0.5339, 0.81, 0.6455], ["O", 0.3081, 0.6854, 0.6366], ["O", 0.3037, 0.6941, 0.7245], ["O", 0.4276, 0.4273, 0.7071], ["O", 0.2342, 0.4145, 0.7786], ["O", 0.112, 0.5241, 0.7008], ["O", 0.0405, 0.5027, 0.484], ["Y", 0.7045, 0.9889, 0.8417], ["O", 0.215, 0.9798, 0.7272], ["O", 0.2419, 0.984, 0.6402], ["Y", 0.4159, 0.9072, 0.5113], ["O", 0.1166, 0.6439, 0.9776], ["O", 0.3721, 0.878, 0.9765], ["O", 0.3566, 0.9941, 0.8824], ["O", 0.802, 0.4966, 0.5452], ["O", 0.1808, 0.7433, 0.4802], ["O", 0.5576, 0.5672, 0.8696], ["O", 0.0187, 0.1806, 0.6322], ["Y", 0.3501, 0.0464, 0.5891], ["Y", 0.2356, 0.3192, 0.9368], ["Y", 0.9491, 0.5512, 0.8326], ["O", 0.863, 0.3396, 0.9731], ["Y", 0.9109, 0.6297, 0.5811], ["O", 0.0134, 0.2289, 0.5466], ["O", 0.7618, 0.2626, 0.6128], ["O", 0.3771, 0.5701, 0.548], ["Y", 0.6715, 0.4296, 0.6], ["O", 0.3444, 0.2097, 0.8112], ["O", 0.7315, 0.4935, 0.6647], ["Y", 0.6914, 0.6785, 0.5187], ["O", 0.1918, 0.4015, 0.5445], ["O", 0.5024, 0.1013, 0.6332], ["O", 0.2694, 0.2159, 0.8862], ["O", 0.9703, 0.0551, 0.6994], ["Y", 0.1723, 0.0436, 0.8734], ["O", 0.4295, 0.3106, 0.9561], ["O", 0.2947, 0.5071, 0.9527], ["Y", 0.3543, 0.0233, 0.7746], ["Y", 0.0439, 0.0258, 0.764], ["Y", 0.1187, 0.3211, 0.6031], ["Y", 0.4877, 0.7576, 0.7552], ["Y", 0.1809, 0.3156, 0.8336], ["O", 0.8769, 0.3683, 0.4505], ["O", 0.0833, 0.667, 0.8013], ["O", 0.4672, 0.921, 0.7224], ["Y", 0.4246, 0.8345, 0.9084], ["O", 0.3345, 0.8515, 0.5725], ["O", 0.0582, 0.1614, 0.8395], ["O", 0.9944, 0.38, 0.8062], ["O", 0.5463, 0.0739, 0.8129], ["O", 0.3459, 0.2647, 0.4749], ["Y", 0.9346, 0.5186, 0.67], ["O", 0.5926, 0.8714, 0.8814], ["O", 0.9845, 0.6355, 0.8896], ["Y", 0.4453, 0.1597, 0.8645], ["O", 0.4823, 0.4036, 0.6212], ["O", 0.6295, 0.6112, 0.4506], ["O", 0.3743, 0.8344, 0.7982], ["O", 0.6495, 0.6271, 0.593], ["Y", 0.215, 0.7885, 0.8296], ["Y", 0.6341, 0.1622, 0.762], ["Y", 0.9189, 0.8837, 0.6752], ["O", 0.5054, 0.6873, 0.9512], ["Y", 0.651, 0.4311, 0.8386], ["Y", 0.5243, 0.1934, 0.4957], ["O", 0.5447, 0.7817, 0.5334]]}, "definitions": "The barrier for holes is the channel's valence edge less the insulator's, and that for electrons is the insulator's conduction edge less the channel's. By our own rule, the glass's valence edge passes over one filled level for every 20 anions, which in oxides usually puts it 0.2 to 0.7 eV under the highest, and with nitrogen can put it further. Its conduction edge passes over up to as many empty levels that are spread over fewer than ten atoms.", "run_times": ["r²SCAN and HSE06 on the channel's crystal in our DFT code (8 atoms): 46 s on 16 vCPUs (Intel Xeon).", "melt, quench and vibrations of the glass with PET-MAD, 6 runs (100 atoms): 794 to 1,457 s each on 4 vCPUs (AMD EPYC, Intel Xeon).", "r²SCAN relaxation of the glass in our DFT code, 6 runs (100 atoms): 71 to 793 s each on 16 vCPUs (AMD EPYC, Intel Xeon).", "levels of the glass in our DFT code, once with HSE06 and twice with dielectric-dependent PBE0, 6 runs (100 atoms): 268 to 374 s each on 16 vCPUs (AMD EPYC, Intel Xeon).", "melt and quench of the insulator on the channel with PET-MAD, 10 runs (225 atoms): 524 to 1,222 s each on 16 vCPUs (AMD EPYC, Intel Xeon).", "r²SCAN relaxation of the stack in our DFT code, 10 runs (225 atoms): 212 to 757 s each on 16 vCPUs (AMD EPYC, Intel Xeon)."]}